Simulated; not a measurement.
{"property": "XPS core-level shifts at a defect", "host": "wurtzite ZnO", "formula": "ZnO", "space_group": "P6_3mc", "defect": "Sb on a site of Zn", "symbol": "Sb_Zn(+3)", "charge": 3, "series": ["Core-level shifts of the host's atoms around a guest on a site of Zn in wurtzite ZnO"], "method": "Every value is calculated by DFT, and not measured, in the plane-wave PAW program VASP 6.6.1. The cell has 140 sites, on a lattice from r²SCAN in our DFT code, with one mean-value k-point, a cutoff of 410 eV, a finer grid for the density than usual and the PAW files O, Sb_d_GW and Zn. The start is the lowest state of this charge in an earlier search of many sites, shapes and spins, in r²SCAN and HSE06. Its relaxation is in the meta-GGA r²SCAN, as a closed shell. That state's bonds, charges and core levels are used to choose at most three atoms, within 5.5 Å of the defect. On that structure, r²SCAN, the screened hybrid HSE06 and the GGA PBEsol give each one's binding energy as the difference of two total energies (ΔSCF), without and with a whole core hole. Its electron leaves the cell, the valence electrons relax, and the atoms and the other core electrons are held. The hole has no spin, and there is no spin–orbit coupling. Such an energy holds a constant of the PAW file, so only its shift is given, from a reference in the same supercell. Our own code aligns each cell with the perfect one by its far atoms' core levels, and takes out the potential of a charged defect's images, as Kumagai and Oba's point charges (Phys. Rev. B 89, 195205) in the crystal's calculated static permittivity. Bader charges are from critic2, with the smooth valence density summed in the whole density's basins, so they can differ from all-electron ones. The warm-ups start from neutral atoms' density, which in a charged cell draws a harmless warning from VASP's mixer (BRMIX).", "definitions": "A positive shift is to a higher binding energy. It's that between two peaks of one sample, with one Fermi level, in the limit of few defects. A defect that moves the Fermi level also moves all the peaks together, which isn't counted. A charged defect's own potential is counted, with no screening by free carriers or by a nearby defect of the other sign. The initial-state part is from the Kohn–Sham core level in the ground state, and the screening part is the rest, which is negative where the electrons screen the hole better than at the reference. The final state is the one that an SCF with a closed shell reached, and there are no satellites, widths or intensities. Few atoms lie beside a dilute defect, so a shift doesn't show that its peak could be seen. A small v is a vacancy.", "lab_check": "This method missed its lab check, whose mark was a mean miss of 25%. On 36 shifts of a host's atom with one or two known bonds changed, r²SCAN's mean miss was 0.63 eV, or 56% of the measured shifts' mean size (59% in HSE06 and 52% in PBEsol). Of the 34 that were measured at 0.3 eV or more, it gave 33 the right sign and 1 almost no shift, but it gave the smaller shift of Si–H in silicon the wrong sign. All are lines of O, C, Si, Ge or As, so no metal's line was checked, and none was measured at a lone defect in a bulk crystal. They are of the same bond at a surface, at an interface or in a film, where its strain, screening and charge differ. Our shift was too large in 13 of the 14 where our defect was charged (mostly O–H), and too small in 15 of the 22 where it was neutral. On 6 shifts between two forms of a guest, mostly in heavily doped or implanted samples, r²SCAN's mean miss was 2.55 eV (89%), with every sign right. Most of that miss is from two shifts in SiO₂ between forms of opposite charge, which it made about 2.5 times too large.", "known_error": "In our tests in r²SCAN, a cell about twice as large moved 35 shifts at 16 charged defects by a mean 0.02 eV (1.5% of their mean size) and at most 0.08, and 12 shifts at 6 neutral ones by a mean 0.04 eV (6%) and at most 0.15, at a deep defect in silicon. A cutoff of 600 eV with harder PAW files for the light elements moved 20 shifts by a mean 0.01 eV (0.7%). Like atoms' core levels in the perfect cells differ by up to 0.04 eV, and mostly by under 0.01, so a shift of under 0.1 eV means little. Searching 47 defects again, with three times the random moves, found a state that was over 0.1 eV lower at 5 of their 154 stable charges (3%), all in oxides.", "notes": ["Sb's own line isn't given, as this defect is the reference for Sb's other forms in this crystal."], "lines": [{"line": "O 1s", "atom": "O4", "which": "the O whose bonds the defect changes most, or one of several such, which is on or near a site of its own, 1.9 Å from the nearest part of the defect", "neighbours_in_r²SCAN": "1 Sb at 1.93 Å and 3 Zn at 2.08 to 2.16 Å", "Bader_charge_in_r²SCAN_e": -1.25, "against": "the line of O in the perfect crystal", "shift_eV": {"r²SCAN": 2.3, "HSE06": 2.49, "PBEsol": 2.12}, "agreement_between_methods": "The three methods agree on the sign. They span 0.37 eV, or 16% of their mean size.", "parts_in_r²SCAN_eV": {"initial_state": 2.42, "screening": -0.12}, "alignment_and_images_included_in_r²SCAN_eV": 1.15, "reference_sites_in_r²SCAN": [{"neighbours": "4 Zn at 1.97 to 1.98 Å", "Bader_charge_e": -1.27}]}, {"line": "Zn 2p", "atom": "Zn17", "which": "the Zn whose bonds the defect changes most, or one of several such, which is on or near a site of its own, 5.4 Å from the nearest part of the defect", "neighbours_in_r²SCAN": "3 O at 1.90 Å", "Bader_charge_in_r²SCAN_e": 1.23, "against": "the line of Zn in the perfect crystal", "shift_eV": {"r²SCAN": 1.66, "HSE06": 1.72, "PBEsol": 1.57}, "agreement_between_methods": "The three methods agree on the sign. They span 0.15 eV, or 9% of their mean size.", "parts_in_r²SCAN_eV": {"initial_state": 1.82, "screening": -0.16}, "alignment_and_images_included_in_r²SCAN_eV": 1.03, "reference_sites_in_r²SCAN": [{"neighbours": "4 O at 1.97 to 1.98 Å", "Bader_charge_e": 1.27}]}], "structure_in_r²SCAN": {"shape": "One Sb lies 0.30 Å from a 4-fold site of Zn, with 5 O at 1.93 to 2.09 Å. Of the host's other atoms, these have drawn apart: O–Zn from 1.98 to 3.29 Å.", "largest_force_eV_per_Å": 0.03, "triplet_above_the_closed_shell_at_this_structure_and_k_point_eV": 1.8, "nearest_and_most_shifted_atoms": {"columns": "atom, x, y and z (Å from the defect's middle), Bader charge (e), and initial-state shift (eV; O 1s and Zn 2p) from its own site in the perfect crystal, or for one of the defect's own atoms from its reference", "rows": ["Sb1 0.000 0.000 0.000 +2.84 –", "O2 1.663 -0.964 -0.218 -1.25 +2.41", "O3 0.001 1.922 -0.216 -1.25 +2.41", "O4 -1.662 -0.964 -0.219 -1.25 +2.42", "O5 0.000 -0.001 1.985 -1.25 +2.30", "O6 -0.001 0.001 -2.086 -1.28 +2.11", "Zn7 1.725 -1.001 -2.376 +1.28 +1.75", "Zn8 -1.731 -1.000 -2.373 +1.28 +1.75", "Zn9 -0.002 1.998 -2.375 +1.28 +1.75", "Zn10 -3.387 0.047 0.361 +1.28 +1.33", "Zn11 3.389 0.052 0.362 +1.28 +1.33", "Zn12 1.651 -2.966 0.360 +1.28 +1.32", "Zn13 1.740 2.913 0.371 +1.28 +1.31", "Zn14 -1.738 2.914 0.372 +1.28 +1.31", "Zn15 -1.650 -2.966 0.361 +1.28 +1.32", "Zn16 -1.658 -0.967 2.893 +1.29 +1.32", "Zn17 -0.003 0.002 -5.376 +1.23 +1.82"]}, "primitive_cell_Å": ["3.2354 0.0000 0.0000", "-1.6177 2.8020 0.0000", "0.0000 0.0000 5.2115"], "supercell_matrix": [[2, 4, -1], [1, -3, -1], [-4, -3, -1]], "nearest_image_Å": 12.4}, "run_times": ["r²SCAN relaxation in VASP, with core levels and a triplet's single point (140 atoms): 952 s on 16 vCPUs (AMD EPYC).", "r²SCAN relaxation of the perfect cell in VASP, with core levels (140 atoms): 606 s on 16 vCPUs (AMD EPYC).", "r²SCAN single point in VASP, and its Bader charges in critic2, 2 runs (140 atoms): 506 to 525 s each on 16 vCPUs (AMD EPYC, Intel Xeon).", "r²SCAN single points without a core hole and with each, in VASP, from a semilocal warm-up, 3 runs (140 atoms): 648 to 949 s each on 16 vCPUs (AMD EPYC).", "HSE06 single point without a core hole, in VASP, from a semilocal warm-up, 2 runs (140 atoms): 999 to 3,160 s each on 16 vCPUs (Intel Xeon).", "HSE06 single point with a core hole, in VASP, from a semilocal warm-up, 4 runs (140 atoms): 1,057 to 2,768 s each on 16 vCPUs (AMD EPYC, Intel Xeon).", "PBEsol single points without a core hole and with each, in VASP, from a semilocal warm-up, 3 runs (140 atoms): 457 to 560 s each on 16 vCPUs (AMD EPYC).", "PBEsol single point without a core hole, in VASP, from a semilocal warm-up (140 atoms): 241 s on 16 vCPUs (AMD EPYC)."]}